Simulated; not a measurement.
{"formula": "AlF3", "space_group": "P4/nmm", "property": "infrared spectrum", "method": {"name": "r²SCAN, from the harmonic vibrations at Γ and the Born charges", "program": "dft", "known_error": "In our tests of r²SCAN on 200 measured infrared and Raman lines of 41 crystals, half of the frequencies were within 1.6% and nine in ten within 7%, soft ones worst, but no intensity was compared with a measurement."}, "notes": ["By symmetry, the optical modes are 15A1g + 11B1g + 8B2g + 24Eg, seen in Raman spectra alone; 17A2u + 26Eu, seen in infrared spectra alone; and 8A1u + 8A2g + 11B1u + 11B2u, seen in neither.", "Only a few kinds of bond are examined in naming a mode's motion, so it may also stretch others.", "The lines are at their harmonic, transverse frequencies. Stability away from Γ wasn't calculated. Intensities are areas, averaged over directions and for a mole of the formula as it's written. A relative one has the largest as 100, and is null where symmetry forbids the line. Brackets give the direction of the field that is absorbed. Only the main shares of the kinetic energy are given.", "The remaining notes are on the crystal's structure and ground state.", "A real form can lie above another if it is made at high pressure or temperature. DFT can also misrank two forms, as r²SCAN puts rutile above anatase, and hcp Co above bcc.", "The gap of a halide in r²SCAN is typically 25 to 35% too narrow, by our tests."], "caution": "Some of these results are doubtful; see the notes after them.", "structure": {"origin_choice": 2, "cell": {"a": 10.2, "c": 7.188}, "sites": [["Al", "2c", 0.25, 0.25, 0.0907], ["Al", "2c", 0.25, 0.25, 0.5876], ["Al", "4d", 0, 0, 0], ["Al", "8i", 0.25, 0.5864, 0.6715], ["F", "2c", 0.25, 0.25, 0.3378], ["F", "2c", 0.25, 0.25, 0.8412], ["F", "4f", 0.75, 0.25, 0.2448], ["F", "8h", 0.1267, 0.8733, 0.5], ["F", "8i", 0.25, 0.0764, 0.5887], ["F", "8j", 0.1212, 0.1212, 0.0909], ["F", "16k", 0.0516, 0.6225, 0.1629]], "relaxed_in": "r²SCAN", "starting_structure": "a measured one from the Crystallography Open Database"}, "values": {"infrared_active_lines": 43, "strongest_line_cm-1": 316, "its_intensity_km_per_mol": 267, "total_intensity_km_per_mol": 1464, "highest_polar_longitudinal_frequency_cm-1": 822, "lines": [{"frequency_cm-1": 13, "symmetry": "A2g", "relative_intensity": null, "raman_active": false, "kinetic_energy": "F 97%"}, {"frequency_cm-1": 38, "symmetry": "Eg", "relative_intensity": null, "raman_active": true, "kinetic_energy": "F 93%"}, {"frequency_cm-1": 63, "symmetry": "A2g", "relative_intensity": null, "raman_active": false, "kinetic_energy": "F 99%"}, {"frequency_cm-1": 96, "symmetry": "Eu (⊥ c)", "relative_intensity": 0, "raman_active": false, "kinetic_energy": "F 92%"}, {"frequency_cm-1": 107, "symmetry": "Eg", "relative_intensity": null, "raman_active": true, "kinetic_energy": "F 91%"}, {"frequency_cm-1": 117, "symmetry": "Eu (⊥ c)", "relative_intensity": 0, "raman_active": false, "kinetic_energy": "F 83%, Al 17%"}, {"frequency_cm-1": 125, "symmetry": "B1g", "relative_intensity": null, "raman_active": true, "kinetic_energy": "F 86%"}, {"frequency_cm-1": 128, "symmetry": "A1u", "relative_intensity": null, "raman_active": false, "kinetic_energy": "F 96%"}, {"frequency_cm-1": 129, "symmetry": "Eg", "relative_intensity": null, "raman_active": true, "kinetic_energy": "F 98%"}, {"frequency_cm-1": 132, "symmetry": "B1u", "relative_intensity": null, "raman_active": false, "kinetic_energy": "F 91%"}, {"frequency_cm-1": 137, "symmetry": "Eg", "relative_intensity": null, "raman_active": true, "kinetic_energy": "F 80%, Al 20%"}, {"frequency_cm-1": 142, "symmetry": "Eu (⊥ c)", "relative_intensity": 0, "raman_active": false, "kinetic_energy": "F 84%, Al 16%"}, {"frequency_cm-1": 142, "symmetry": "A1g", "relative_intensity": null, "raman_active": true, "kinetic_energy": "F 65%, Al 35%"}, {"frequency_cm-1": 144, "symmetry": "A1u", "relative_intensity": null, "raman_active": false, "kinetic_energy": "F 84%, Al 16%"}, {"frequency_cm-1": 150, "symmetry": "B1u", "relative_intensity": null, "raman_active": false, "kinetic_energy": "F 73%, Al 27%"}, {"frequency_cm-1": 159, "symmetry": "B2g", "relative_intensity": null, "raman_active": true, "kinetic_energy": "F 99%"}, {"frequency_cm-1": 164, "symmetry": "B1g", "relative_intensity": null, "raman_active": true, "kinetic_energy": "F 96%"}, {"frequency_cm-1": 166, "symmetry": "A2u (∥ c)", "relative_intensity": 0, "raman_active": false, "kinetic_energy": "F 72%, Al 28%"}, {"frequency_cm-1": 171, "symmetry": "A1u", "relative_intensity": null, "raman_active": false, "kinetic_energy": "F 99%"}, {"frequency_cm-1": 181, "symmetry": "A2g", "relative_intensity": null, "raman_active": false, "kinetic_energy": "F 97%"}, {"frequency_cm-1": 185, "symmetry": "Eu (⊥ c)", "relative_intensity": 0, "raman_active": false, "kinetic_energy": "F 77%, Al 23%"}, {"frequency_cm-1": 189, "symmetry": "B2u", "relative_intensity": null, "raman_active": false, "kinetic_energy": "F 85%, Al 15%"}, {"frequency_cm-1": 199, "symmetry": "A2u (∥ c)", "relative_intensity": 0, "raman_active": false, "kinetic_energy": "F 78%, Al 22%"}, {"frequency_cm-1": 200, "symmetry": "A1g", "relative_intensity": null, "raman_active": true, "kinetic_energy": "F 92%"}, {"frequency_cm-1": 203, "symmetry": "B2u", "relative_intensity": null, "raman_active": false, "kinetic_energy": "F 92%"}, {"frequency_cm-1": 205, "symmetry": "A1u", "relative_intensity": null, "raman_active": false, "kinetic_energy": "F 89%"}, {"frequency_cm-1": 206, "symmetry": "B2g", "relative_intensity": null, "raman_active": true, "kinetic_energy": "F 87%"}, {"frequency_cm-1": 207, "symmetry": "Eg", "relative_intensity": null, "raman_active": true, "kinetic_energy": "F 82%, Al 18%"}, {"frequency_cm-1": 209, "symmetry": "Eu (⊥ c)", "relative_intensity": 1, "raman_active": false, "kinetic_energy": "F 93%"}, {"frequency_cm-1": 213, "symmetry": "Eu (⊥ c)", "relative_intensity": 0, "raman_active": false, "kinetic_energy": "F 86%"}, {"frequency_cm-1": 225, "symmetry": "Eg", "relative_intensity": null, "raman_active": true, "kinetic_energy": "F 95%"}, {"frequency_cm-1": 226, "symmetry": "A1g", "relative_intensity": null, "raman_active": true, "kinetic_energy": "F 92%"}, {"frequency_cm-1": 226, "symmetry": "A2g", "relative_intensity": null, "raman_active": false, "kinetic_energy": "F 100%"}, {"frequency_cm-1": 228, "symmetry": "B1g", "relative_intensity": null, "raman_active": true, "kinetic_energy": "F 95%"}, {"frequency_cm-1": 230, "symmetry": "Eg", "relative_intensity": null, "raman_active": true, "kinetic_energy": "F 95%"}, {"frequency_cm-1": 230, "symmetry": "B1u", "relative_intensity": null, "raman_active": false, "kinetic_energy": "F 85%"}, {"frequency_cm-1": 234, "symmetry": "Eg", "relative_intensity": null, "raman_active": true, "kinetic_energy": "F 99%"}, {"frequency_cm-1": 241, "symmetry": "Eu (⊥ c)", "relative_intensity": 0, "raman_active": false, "kinetic_energy": "F 89%"}, {"frequency_cm-1": 243, "symmetry": "Eu (⊥ c)", "relative_intensity": 1, "raman_active": false, "kinetic_energy": "F 85%, Al 15%"}, {"frequency_cm-1": 247, "symmetry": "B1u", "relative_intensity": null, "raman_active": false, "kinetic_energy": "F 98%"}, {"frequency_cm-1": 250, "symmetry": "A1u", "relative_intensity": null, "raman_active": false, "kinetic_energy": "F 97%"}, {"frequency_cm-1": 252, "symmetry": "A2u (∥ c)", "relative_intensity": 0, "raman_active": false, "kinetic_energy": "F 85%, Al 15%"}, {"frequency_cm-1": 253, "symmetry": "B2u", "relative_intensity": null, "raman_active": false, "kinetic_energy": "F 95%"}, {"frequency_cm-1": 258, "symmetry": "Eu (⊥ c)", "relative_intensity": 1, "raman_active": false, "kinetic_energy": "F 84%, Al 16%"}, {"frequency_cm-1": 259, "symmetry": "B1g", "relative_intensity": null, "raman_active": true, "kinetic_energy": "F 98%"}, {"frequency_cm-1": 263, "symmetry": "Eg", "relative_intensity": null, "raman_active": true, "kinetic_energy": "F 84%, Al 16%"}, {"frequency_cm-1": 272, "symmetry": "A2g", "relative_intensity": null, "raman_active": false, "kinetic_energy": "F 93%"}, {"frequency_cm-1": 276, "symmetry": "Eu (⊥ c)", "relative_intensity": 8, "raman_active": false, "kinetic_energy": "F 66%, Al 34%"}, {"frequency_cm-1": 279, "symmetry": "B2u", "relative_intensity": null, "raman_active": false, "kinetic_energy": "F 89%"}, {"frequency_cm-1": 288, "symmetry": "Eg", "relative_intensity": null, "raman_active": true, "kinetic_energy": "F 95%"}, {"frequency_cm-1": 290, "symmetry": "B2g", "relative_intensity": null, "raman_active": true, "kinetic_energy": "F 100%"}, {"frequency_cm-1": 290, "symmetry": "A2u (∥ c)", "relative_intensity": 4, "raman_active": false, "kinetic_energy": "F 70%, Al 30%"}, {"frequency_cm-1": 291, "symmetry": "Eu (⊥ c)", "relative_intensity": 0, "raman_active": false, "kinetic_energy": "F 93%"}, {"frequency_cm-1": 298, "symmetry": "A1g", "relative_intensity": null, "raman_active": true, "kinetic_energy": "F 75%, Al 25%"}, {"frequency_cm-1": 300, "symmetry": "Eu (⊥ c)", "relative_intensity": 8, "raman_active": false, "kinetic_energy": "F 62%, Al 38%"}, {"frequency_cm-1": 301, "symmetry": "B2g", "relative_intensity": null, "raman_active": true, "kinetic_energy": "F 98%"}, {"frequency_cm-1": 302, "symmetry": "B2u", "relative_intensity": null, "raman_active": false, "kinetic_energy": "F 99%"}, {"frequency_cm-1": 302, "symmetry": "B1u", "relative_intensity": null, "raman_active": false, "kinetic_energy": "F 65%, Al 35%"}, {"frequency_cm-1": 305, "symmetry": "A2u (∥ c)", "relative_intensity": 2, "raman_active": false, "kinetic_energy": "F 84%, Al 16%"}, {"frequency_cm-1": 314, "symmetry": "Eg", "relative_intensity": null, "raman_active": true, "kinetic_energy": "F 93%"}, {"frequency_cm-1": 316, "symmetry": "Eu (⊥ c)", "relative_intensity": 100, "raman_active": false, "kinetic_energy": "F 61%, Al 39%"}, {"frequency_cm-1": 318, "symmetry": "Eg", "relative_intensity": null, "raman_active": true, "kinetic_energy": "F 73%, Al 27%"}, {"frequency_cm-1": 327, "symmetry": "A2u (∥ c)", "relative_intensity": 48, "raman_active": false, "kinetic_energy": "F 53%, Al 47%"}, {"frequency_cm-1": 329, "symmetry": "B1g", "relative_intensity": null, "raman_active": true, "kinetic_energy": "F 79%, Al 21%"}, {"frequency_cm-1": 330, "symmetry": "B1u", "relative_intensity": null, "raman_active": false, "kinetic_energy": "F 89%"}, {"frequency_cm-1": 336, "symmetry": "A1g", "relative_intensity": null, "raman_active": true, "kinetic_energy": "F 82%, Al 18%"}, {"frequency_cm-1": 344, "symmetry": "A1g", "relative_intensity": null, "raman_active": true, "kinetic_energy": "F 94%"}, {"frequency_cm-1": 344, "symmetry": "Eu (⊥ c)", "relative_intensity": 0, "raman_active": false, "kinetic_energy": "F 90%"}, {"frequency_cm-1": 346, "symmetry": "B2g", "relative_intensity": null, "raman_active": true, "kinetic_energy": "F 98%"}, {"frequency_cm-1": 351, "symmetry": "Eg", "relative_intensity": null, "raman_active": true, "kinetic_energy": "F 74%, Al 26%"}, {"frequency_cm-1": 355, "symmetry": "A2g", "relative_intensity": null, "raman_active": false, "kinetic_energy": "Al 61%, F 39%"}, {"frequency_cm-1": 358, "symmetry": "B1g", "relative_intensity": null, "raman_active": true, "kinetic_energy": "F 65%, Al 35%"}, {"frequency_cm-1": 366, "symmetry": "Eu (⊥ c)", "relative_intensity": 0, "raman_active": false, "kinetic_energy": "F 93%"}, {"frequency_cm-1": 366, "symmetry": "Eg", "relative_intensity": null, "raman_active": true, "kinetic_energy": "F 88%"}, {"frequency_cm-1": 369, "symmetry": "B1g", "relative_intensity": null, "raman_active": true, "kinetic_energy": "F 97%"}, {"frequency_cm-1": 372, "symmetry": "A2u (∥ c)", "relative_intensity": 2, "raman_active": false, "kinetic_energy": "F 94%"}, {"frequency_cm-1": 376, "symmetry": "B1u", "relative_intensity": null, "raman_active": false, "kinetic_energy": "Al 67%, F 33%"}, {"frequency_cm-1": 379, "symmetry": "Eg", "relative_intensity": null, "raman_active": true, "kinetic_energy": "F 74%, Al 26%"}, {"frequency_cm-1": 381, "symmetry": "A1u", "relative_intensity": null, "raman_active": false, "kinetic_energy": "F 54%, Al 46%"}, {"frequency_cm-1": 389, "symmetry": "Eu (⊥ c)", "relative_intensity": 37, "raman_active": false, "kinetic_energy": "F 61%, Al 39%"}, {"frequency_cm-1": 397, "symmetry": "B2u", "relative_intensity": null, "raman_active": false, "kinetic_energy": "F 58%, Al 42%"}, {"frequency_cm-1": 405, "symmetry": "B2g", "relative_intensity": null, "raman_active": true, "kinetic_energy": "F 99%", "motion": "stretches Al–F"}, {"frequency_cm-1": 413, "symmetry": "Eg", "relative_intensity": null, "raman_active": true, "kinetic_energy": "F 61%, Al 39%"}, {"frequency_cm-1": 414, "symmetry": "A2u (∥ c)", "relative_intensity": 8, "raman_active": false, "kinetic_energy": "F 57%, Al 43%"}, {"frequency_cm-1": 430, "symmetry": "A1g", "relative_intensity": null, "raman_active": true, "kinetic_energy": "F 100%"}, {"frequency_cm-1": 430, "symmetry": "B2u", "relative_intensity": null, "raman_active": false, "kinetic_energy": "F 99%"}, {"frequency_cm-1": 449, "symmetry": "B1u", "relative_intensity": null, "raman_active": false, "kinetic_energy": "F 83%, Al 17%", "motion": "stretches Al–F"}, {"frequency_cm-1": 463, "symmetry": "A1g", "relative_intensity": null, "raman_active": true, "kinetic_energy": "F 98%", "motion": "stretches Al–F"}, {"frequency_cm-1": 470, "symmetry": "Eg", "relative_intensity": null, "raman_active": true, "kinetic_energy": "F 57%, Al 43%", "motion": "stretches Al–F"}, {"frequency_cm-1": 476, "symmetry": "Eu (⊥ c)", "relative_intensity": 0, "raman_active": false, "kinetic_energy": "Al 62%, F 38%"}, {"frequency_cm-1": 477, "symmetry": "A2u (∥ c)", "relative_intensity": 2, "raman_active": false, "kinetic_energy": "Al 53%, F 47%"}, {"frequency_cm-1": 481, "symmetry": "B1u", "relative_intensity": null, "raman_active": false, "kinetic_energy": "F 70%, Al 30%"}, {"frequency_cm-1": 484, "symmetry": "A2g", "relative_intensity": null, "raman_active": false, "kinetic_energy": "F 100%", "motion": "stretches Al–F"}, {"frequency_cm-1": 487, "symmetry": "Eg", "relative_intensity": null, "raman_active": true, "kinetic_energy": "F 69%, Al 31%", "motion": "stretches Al–F"}, {"frequency_cm-1": 498, "symmetry": "A2u (∥ c)", "relative_intensity": 1, "raman_active": false, "kinetic_energy": "F 74%, Al 26%", "motion": "stretches Al–F"}, {"frequency_cm-1": 499, "symmetry": "Eu (⊥ c)", "relative_intensity": 8, "raman_active": false, "kinetic_energy": "F 62%, Al 38%", "motion": "stretches Al–F"}, {"frequency_cm-1": 507, "symmetry": "B1g", "relative_intensity": null, "raman_active": true, "kinetic_energy": "F 65%, Al 35%", "motion": "stretches Al–F"}, {"frequency_cm-1": 508, "symmetry": "A1g", "relative_intensity": null, "raman_active": true, "kinetic_energy": "Al 69%, F 31%"}, {"frequency_cm-1": 510, "symmetry": "Eu (⊥ c)", "relative_intensity": 20, "raman_active": false, "kinetic_energy": "F 69%, Al 31%", "motion": "stretches Al–F"}, {"frequency_cm-1": 517, "symmetry": "B2g", "relative_intensity": null, "raman_active": true, "kinetic_energy": "Al 54%, F 46%"}, {"frequency_cm-1": 519, "symmetry": "B2u", "relative_intensity": null, "raman_active": false, "kinetic_energy": "F 56%, Al 44%"}, {"frequency_cm-1": 530, "symmetry": "Eg", "relative_intensity": null, "raman_active": true, "kinetic_energy": "F 69%, Al 31%", "motion": "stretches Al–F"}, {"frequency_cm-1": 534, "symmetry": "Eu (⊥ c)", "relative_intensity": 2, "raman_active": false, "kinetic_energy": "Al 68%, F 32%", "motion": "stretches Al–F"}, {"frequency_cm-1": 542, "symmetry": "A2u (∥ c)", "relative_intensity": 16, "raman_active": false, "kinetic_energy": "Al 58%, F 42%", "motion": "stretches Al–F"}, {"frequency_cm-1": 552, "symmetry": "A1g", "relative_intensity": null, "raman_active": true, "kinetic_energy": "F 52%, Al 48%"}, {"frequency_cm-1": 568, "symmetry": "B1u", "relative_intensity": null, "raman_active": false, "kinetic_energy": "Al 61%, F 39%", "motion": "stretches Al–F"}, {"frequency_cm-1": 569, "symmetry": "A1u", "relative_intensity": null, "raman_active": false, "kinetic_energy": "Al 91%", "motion": "stretches Al–F"}, {"frequency_cm-1": 576, "symmetry": "Eg", "relative_intensity": null, "raman_active": true, "kinetic_energy": "F 58%, Al 42%", "motion": "stretches Al–F"}, {"frequency_cm-1": 577, "symmetry": "A1g", "relative_intensity": null, "raman_active": true, "kinetic_energy": "Al 80%, F 20%", "motion": "stretches Al–F"}, {"frequency_cm-1": 579, "symmetry": "A2u (∥ c)", "relative_intensity": 2, "raman_active": false, "kinetic_energy": "Al 76%, F 24%", "motion": "stretches Al–F"}, {"frequency_cm-1": 584, "symmetry": "Eu (⊥ c)", "relative_intensity": 12, "raman_active": false, "kinetic_energy": "Al 88%", "motion": "stretches Al–F"}, {"frequency_cm-1": 586, "symmetry": "B1g", "relative_intensity": null, "raman_active": true, "kinetic_energy": "F 83%, Al 17%", "motion": "stretches Al–F"}, {"frequency_cm-1": 588, "symmetry": "Eg", "relative_intensity": null, "raman_active": true, "kinetic_energy": "F 57%, Al 43%", "motion": "stretches Al–F"}, {"frequency_cm-1": 589, "symmetry": "Eu (⊥ c)", "relative_intensity": 0, "raman_active": false, "kinetic_energy": "Al 56%, F 44%", "motion": "stretches Al–F"}, {"frequency_cm-1": 599, "symmetry": "B2u", "relative_intensity": null, "raman_active": false, "kinetic_energy": "Al 88%", "motion": "stretches Al–F"}, {"frequency_cm-1": 616, "symmetry": "A2g", "relative_intensity": null, "raman_active": false, "kinetic_energy": "F 76%, Al 24%", "motion": "stretches Al–F"}, {"frequency_cm-1": 623, "symmetry": "B1g", "relative_intensity": null, "raman_active": true, "kinetic_energy": "F 57%, Al 43%", "motion": "stretches Al–F"}, {"frequency_cm-1": 630, "symmetry": "A1g", "relative_intensity": null, "raman_active": true, "kinetic_energy": "F 86%", "motion": "stretches Al–F"}, {"frequency_cm-1": 636, "symmetry": "Eu (⊥ c)", "relative_intensity": 1, "raman_active": false, "kinetic_energy": "F 61%, Al 39%", "motion": "stretches Al–F"}, {"frequency_cm-1": 642, "symmetry": "A1u", "relative_intensity": null, "raman_active": false, "kinetic_energy": "F 72%, Al 28%", "motion": "stretches Al–F"}, {"frequency_cm-1": 646, "symmetry": "A2u (∥ c)", "relative_intensity": 44, "raman_active": false, "kinetic_energy": "F 72%, Al 28%", "motion": "stretches Al–F"}, {"frequency_cm-1": 648, "symmetry": "B2u", "relative_intensity": null, "raman_active": false, "kinetic_energy": "F 57%, Al 43%", "motion": "stretches Al–F"}, {"frequency_cm-1": 656, "symmetry": "A2u (∥ c)", "relative_intensity": 27, "raman_active": false, "kinetic_energy": "F 74%, Al 26%", "motion": "stretches Al–F"}, {"frequency_cm-1": 657, "symmetry": "Eu (⊥ c)", "relative_intensity": 94, "raman_active": false, "kinetic_energy": "F 73%, Al 27%", "motion": "stretches Al–F"}, {"frequency_cm-1": 663, "symmetry": "B1u", "relative_intensity": null, "raman_active": false, "kinetic_energy": "F 74%, Al 26%", "motion": "stretches Al–F"}, {"frequency_cm-1": 675, "symmetry": "A1g", "relative_intensity": null, "raman_active": true, "kinetic_energy": "F 70%, Al 30%", "motion": "stretches Al–F"}, {"frequency_cm-1": 680, "symmetry": "A2u (∥ c)", "relative_intensity": 17, "raman_active": false, "kinetic_energy": "F 74%, Al 26%", "motion": "stretches Al–F"}, {"frequency_cm-1": 708, "symmetry": "B2g", "relative_intensity": null, "raman_active": true, "kinetic_energy": "F 74%, Al 26%", "motion": "stretches Al–F"}, {"frequency_cm-1": 713, "symmetry": "B1g", "relative_intensity": null, "raman_active": true, "kinetic_energy": "F 77%, Al 23%", "motion": "stretches Al–F"}, {"frequency_cm-1": 719, "symmetry": "Eg", "relative_intensity": null, "raman_active": true, "kinetic_energy": "F 81%, Al 19%", "motion": "stretches Al–F"}, {"frequency_cm-1": 728, "symmetry": "A2u (∥ c)", "relative_intensity": 7, "raman_active": false, "kinetic_energy": "F 62%, Al 38%", "motion": "stretches Al–F"}, {"frequency_cm-1": 729, "symmetry": "A1g", "relative_intensity": null, "raman_active": true, "kinetic_energy": "F 73%, Al 27%", "motion": "stretches Al–F"}, {"frequency_cm-1": 729, "symmetry": "Eg", "relative_intensity": null, "raman_active": true, "kinetic_energy": "F 73%, Al 27%", "motion": "stretches Al–F"}, {"frequency_cm-1": 730, "symmetry": "Eu (⊥ c)", "relative_intensity": 71, "raman_active": false, "kinetic_energy": "F 71%, Al 29%", "motion": "stretches Al–F"}, {"frequency_cm-1": 769, "symmetry": "Eg", "relative_intensity": null, "raman_active": true, "kinetic_energy": "F 63%, Al 37%", "motion": "stretches Al–F"}, {"frequency_cm-1": 771, "symmetry": "Eu (⊥ c)", "relative_intensity": 0, "raman_active": false, "kinetic_energy": "F 71%, Al 29%", "motion": "stretches Al–F"}, {"frequency_cm-1": 777, "symmetry": "B2u", "relative_intensity": null, "raman_active": false, "kinetic_energy": "F 59%, Al 41%", "motion": "stretches Al–F"}, {"frequency_cm-1": 789, "symmetry": "A1g", "relative_intensity": null, "raman_active": true, "kinetic_energy": "F 71%, Al 29%", "motion": "stretches Al–F"}, {"frequency_cm-1": 790, "symmetry": "A2u (∥ c)", "relative_intensity": 0, "raman_active": false, "kinetic_energy": "F 72%, Al 28%", "motion": "stretches Al–F"}]}, "ground_state": {"method": "r²SCAN", "program": "dft", "energy_above_hull_meV_per_atom": 23, "magnetic_order": "none"}, "notes_on_the_results": {"notes": ["The second strongest line, at 657 cm⁻¹, is 94% as strong as the strongest, so a small error could make them change places.", "The Born charges, as means over directions and each element's atoms, are 2.94 for Al and −0.98 for F. A line's dipole needn't follow from the mean Born charges, since their principal values run from −1.69 to −0.65 for F.", "The lowest vibration at Γ, at 13 cm⁻¹, is too near zero to tell whether the crystal would distort.", "The remaining notes are on the crystal's structure and ground state.", "The crystal lies 23 meV per atom above another structure of this formula, a measured one (COD 1000467) in space group R-3c."]}, "run_times": {"this_property": ["r²SCAN DFPT Γ-point phonons, permittivity and Born charges with their ground state (64 atoms, 16 k-points, further k-points of its own for the field's response): 3.8 min on 16 vCPUs (AMD EPYC)."]}}